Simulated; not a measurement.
{"series": "Core levels after adsorption of compounds of Hf on bare TiN(100)", "what_changes": "the ligands", "about": "These values are gathered from the members' own records, and the series may have further members that aren't given here. A pair of members is compared in the methods that have both. The methods disagree on it if two put it in opposite orders, each by more than any stated margin, and it's otherwise too close to tell if one is within that margin. Signs are counted likewise. A percentage is null where the mean size is within the margin. Agreement between methods doesn't show that they're right.", "quantities": [{"quantity": "Hf 4f7/2 binding energy from the Fermi level, in eV", "methods_and_checks": ["Plane-wave PAW DFT in VASP 6.6.1, as the difference of total energies with and without a core hole, corrected on a surface for the hole's periodic images. Each functional takes the same structure, which r²SCAN+rVV10 in our DFT code relaxed, mostly from a learned potential's proposal. Each element's binding energies are tied to one measured line, so the functionals' agreement on their size shows little, and it's their changes between members that test them. The runs have a frozen core, and on our test molecules r²SCAN's 2p shifts of Al, Si, P and S were on average 6 to 7% larger than all-electron PySCF's, by up to 0.6 eV, and some metals' were off by as large a share or more. A small shift whose initial- and final-state parts nearly cancel can be off by a larger one. A member with unlike atoms of an element gives the sort that its note names. Unless the quantity names an element, that atom can be of another element from one member to the next, as the one that binds comes first. Outside metals each face has its own zero, its vacuum level, so a change of binding energy between faces includes that of their potentials, and spectra wouldn't show it as it stands. Members can differ in their site and coverage, and their own records have the known errors."], "members": [{"member": "HfF4", "note": "4f7/2 of Hf in HfF4, bonded to 4 F, and to N of the surface; its sort is unchecked against measurements", "r²SCAN": 16.56, "RPBE": 16.36, "PBEsol": 16.26}, {"member": "HfCl4", "note": "4f7/2 of Hf in HfCl4, bonded to 4 Cl, and to N of the surface; its sort is unchecked against measurements", "r²SCAN": 16.02, "RPBE": 15.83, "PBEsol": 15.74}, {"member": "HfBr4", "note": "4f7/2 of Hf in HfBr4, bonded to 4 Br, and to N of the surface; its sort is unchecked against measurements", "r²SCAN": 15.95, "RPBE": 15.75, "PBEsol": 15.68}, {"member": "HfI4", "note": "4f7/2 of Hf in HfI4, bonded to 4 I, and to N of the surface; its sort is unchecked against measurements", "r²SCAN": 15.72, "RPBE": 15.56, "PBEsol": 15.5}, {"member": "Hf(OMe)4", "note": "4f7/2 of Hf in Hf(OMe)4, bonded to 4 O, and to N of the surface; its sort is unchecked against measurements", "r²SCAN": 15.98, "RPBE": 15.78, "PBEsol": 15.67}, {"member": "HfCp2Cl2", "note": "4f7/2 of Hf in HfCp2Cl2, bonded to 10 C and 2 Cl; its own record has a doubt; its sort is unchecked against measurements", "r²SCAN": 15.73, "RPBE": 15.68, "PBEsol": 15.63}, {"member": "Hf(NMe2)4", "note": "4f7/2 of Hf in Hf(NMe2)4, bonded to 4 N, and to N of the surface; its sort is unchecked against measurements", "r²SCAN": 15.95, "RPBE": 15.8, "PBEsol": 15.66}, {"member": "HfCp(NMe2)3", "note": "4f7/2 of Hf in HfCp(NMe2)3, bonded to 3 N and 5 C, and to N of the surface; its sort is unchecked against measurements", "r²SCAN": 16.46, "RPBE": 16.3, "PBEsol": 16.19}, {"member": "Hf(NEtMe)4", "note": "4f7/2 of Hf in Hf(NEtMe)4, bonded to 4 N, and to N of the surface; its sort is unchecked against measurements", "r²SCAN": 16.14, "RPBE": 15.96, "PBEsol": 15.82}], "agreement": {"margin": 0.1, "all methods": {"on_each_member's_sign": {"agree": 9, "disagree": 0}, "on_each_pair's_order": {"agree": 24, "disagree": 0, "too_close_to_tell": 12}}, "RPBE against r²SCAN": {"on_each_member's_sign": {"agree": 9, "disagree": 0}, "on_each_pair's_order": {"agree": 26, "disagree": 0, "too_close_to_tell": 10}, "mean_difference": -0.166, "mean_absolute_difference_as_percent_of_the_mean_size": 1.0, "mean_absolute_difference_in_changes_between_members_as_percent_of_their_mean_size": 14.3}, "PBEsol against r²SCAN": {"on_each_member's_sign": {"agree": 9, "disagree": 0}, "on_each_pair's_order": {"agree": 24, "disagree": 0, "too_close_to_tell": 12}, "mean_difference": -0.262, "mean_absolute_difference_as_percent_of_the_mean_size": 1.6, "mean_absolute_difference_in_changes_between_members_as_percent_of_their_mean_size": 20.5}}}, {"quantity": "shift of the named atom's line from the free molecule's, in eV", "methods_and_checks": ["Plane-wave PAW DFT in VASP 6.6.1, as the difference of total energies with and without a core hole, corrected on a surface for the hole's periodic images. Each functional takes the same structure, which r²SCAN+rVV10 in our DFT code relaxed, mostly from a learned potential's proposal. Each element's binding energies are tied to one measured line, so the functionals' agreement on their size shows little, and it's their changes between members that test them. The runs have a frozen core, and on our test molecules r²SCAN's 2p shifts of Al, Si, P and S were on average 6 to 7% larger than all-electron PySCF's, by up to 0.6 eV, and some metals' were off by as large a share or more. A small shift whose initial- and final-state parts nearly cancel can be off by a larger one. A member with unlike atoms of an element gives the sort that its note names. Unless the quantity names an element, that atom can be of another element from one member to the next, as the one that binds comes first. Outside metals each face has its own zero, its vacuum level, so a change of binding energy between faces includes that of their potentials, and spectra wouldn't show it as it stands. Members can differ in their site and coverage, and their own records have the known errors."], "members": [{"member": "HfF4", "note": "4f7/2 of Hf in HfF4, bonded to 4 F, and to N of the surface; counted from free HfF4's Hf bonded to 4 F; its sort is unchecked against measurements", "r²SCAN": -5.94, "RPBE": -5.81, "PBEsol": -5.69}, {"member": "HfCl4", "note": "4f7/2 of Hf in HfCl4, bonded to 4 Cl, and to N of the surface; counted from free HfCl4's Hf bonded to 4 Cl; its sort is unchecked against measurements", "r²SCAN": -5.54, "RPBE": -5.46, "PBEsol": -5.24}, {"member": "HfBr4", "note": "4f7/2 of Hf in HfBr4, bonded to 4 Br, and to N of the surface; counted from free HfBr4's Hf bonded to 4 Br; its sort is unchecked against measurements", "r²SCAN": -5.22, "RPBE": -5.1, "PBEsol": -4.91}, {"member": "HfI4", "note": "4f7/2 of Hf in HfI4, bonded to 4 I, and to N of the surface; counted from free HfI4's Hf bonded to 4 I; its sort is unchecked against measurements", "r²SCAN": -4.86, "RPBE": -4.73, "PBEsol": -4.55}, {"member": "Hf(OMe)4", "note": "4f7/2 of Hf in Hf(OMe)4, bonded to 4 O, and to N of the surface; counted from free Hf(OMe)4's Hf bonded to 4 O; its sort is unchecked against measurements", "r²SCAN": -2.84, "RPBE": -2.84, "PBEsol": -2.63}, {"member": "HfCp2Cl2", "note": "4f7/2 of Hf in HfCp2Cl2, bonded to 10 C and 2 Cl; counted from free HfCp2Cl2's Hf bonded to 2 Cl and 10 C; its own record has a doubt; its sort is unchecked against measurements", "r²SCAN": -3.77, "RPBE": -3.64, "PBEsol": -3.42}, {"member": "Hf(NMe2)4", "note": "4f7/2 of Hf in Hf(NMe2)4, bonded to 4 N, and to N of the surface; counted from free Hf(NMe2)4's Hf bonded to 4 N; its sort is unchecked against measurements", "r²SCAN": -1.53, "RPBE": -1.59, "PBEsol": -1.36}, {"member": "HfCp(NMe2)3", "note": "4f7/2 of Hf in HfCp(NMe2)3, bonded to 3 N and 5 C, and to N of the surface; counted from free HfCp(NMe2)3's Hf bonded to 3 N and 5 C; its sort is unchecked against measurements", "r²SCAN": -1.28, "RPBE": -1.31, "PBEsol": -1.08}, {"member": "Hf(NEtMe)4", "note": "4f7/2 of Hf in Hf(NEtMe)4, bonded to 4 N, and to N of the surface; counted from free Hf(NEtMe)4's Hf bonded to 4 N; its sort is unchecked against measurements", "r²SCAN": -1.29, "RPBE": -1.35, "PBEsol": -1.13}], "agreement": {"margin": 0.1, "all methods": {"on_each_member's_sign": {"agree": 9, "disagree": 0}, "on_each_pair's_order": {"agree": 35, "disagree": 0, "too_close_to_tell": 1}}, "RPBE against r²SCAN": {"on_each_member's_sign": {"agree": 9, "disagree": 0}, "on_each_pair's_order": {"agree": 35, "disagree": 0, "too_close_to_tell": 1}, "mean_difference": 0.0489, "mean_absolute_difference_as_percent_of_the_mean_size": 2.3, "mean_absolute_difference_in_changes_between_members_as_percent_of_their_mean_size": 4.3}, "PBEsol against r²SCAN": {"on_each_member's_sign": {"agree": 9, "disagree": 0}, "on_each_pair's_order": {"agree": 35, "disagree": 0, "too_close_to_tell": 1}, "mean_difference": 0.251, "mean_absolute_difference_as_percent_of_the_mean_size": 7.0, "mean_absolute_difference_in_changes_between_members_as_percent_of_their_mean_size": 3.7}}}, {"quantity": "shift from the substrate's own line, of a surface atom that the species has changed, in eV", "methods_and_checks": ["Plane-wave PAW DFT in VASP 6.6.1, as the difference of total energies with and without a core hole, corrected on a surface for the hole's periodic images. Each functional takes the same structure, which r²SCAN+rVV10 in our DFT code relaxed, mostly from a learned potential's proposal. Each element's binding energies are tied to one measured line, so the functionals' agreement on their size shows little, and it's their changes between members that test them. The runs have a frozen core, and on our test molecules r²SCAN's 2p shifts of Al, Si, P and S were on average 6 to 7% larger than all-electron PySCF's, by up to 0.6 eV, and some metals' were off by as large a share or more. A small shift whose initial- and final-state parts nearly cancel can be off by a larger one. A member with unlike atoms of an element gives the sort that its note names. Unless the quantity names an element, that atom can be of another element from one member to the next, as the one that binds comes first. Outside metals each face has its own zero, its vacuum level, so a change of binding energy between faces includes that of their potentials, and spectra wouldn't show it as it stands. Members can differ in their site and coverage, and their own records have the known errors."], "members": [{"member": "HfF4", "note": "2p3/2 of surface Ti bonded to 5 N, and to F of the species; its sort is unchecked against measurements", "r²SCAN": 0.07, "RPBE": 0.05, "PBEsol": 0.05}, {"member": "HfCl4", "note": "2p3/2 of surface Ti bonded to 5 N, and to Cl of the species; its sort is unchecked against measurements", "r²SCAN": 0.04, "RPBE": 0.02, "PBEsol": 0.03}, {"member": "HfBr4", "note": "2p3/2 of surface Ti bonded to 5 N, and to Br of the species; its sort is unchecked against measurements", "r²SCAN": 0.03, "RPBE": 0.01, "PBEsol": 0.02}, {"member": "HfI4", "note": "2p3/2 of surface Ti bonded to 5 N, and to I of the species; its sort is unchecked against measurements", "r²SCAN": 0.02, "RPBE": 0.0, "PBEsol": 0.01}, {"member": "Hf(OMe)4", "note": "2p3/2 of surface Ti bonded to 5 N, and to O of the species; its sort is unchecked against measurements", "r²SCAN": 0.08, "RPBE": 0.06, "PBEsol": 0.06}, {"member": "HfCp2Cl2", "note": "2p3/2 of surface Ti bonded to 5 N, and to Cl of the species; its sort is unchecked against measurements", "r²SCAN": 0.16, "RPBE": 0.12, "PBEsol": 0.12}, {"member": "Hf(NMe2)4", "note": "2p3/2 of surface Ti bonded to 5 N, and to N of the species; the mean of 1 at -0.10 and 2 at 0.19 in r²SCAN; its sort is unchecked against measurements", "r²SCAN": 0.09, "RPBE": 0.06, "PBEsol": 0.06}, {"member": "HfCp(NMe2)3", "note": "2p3/2 of surface Ti bonded to 5 N, and to N of the species; its sort is unchecked against measurements", "r²SCAN": 0.18, "RPBE": 0.14, "PBEsol": 0.13}, {"member": "Hf(NEtMe)4", "note": "2p3/2 of surface Ti bonded to 5 N, and to N of the species; its sort is unchecked against measurements", "r²SCAN": 0.17, "RPBE": 0.13, "PBEsol": 0.13}], "agreement": {"margin": 0.1, "all methods": {"on_each_member's_sign": {"agree": 3, "disagree": 0, "too_close_to_tell": 6}, "on_each_pair's_order": {"agree": 5, "disagree": 0, "too_close_to_tell": 31}}, "RPBE against r²SCAN": {"on_each_member's_sign": {"agree": 3, "disagree": 0, "too_close_to_tell": 6}, "on_each_pair's_order": {"agree": 8, "disagree": 0, "too_close_to_tell": 28}, "mean_difference": -0.0278, "mean_absolute_difference_as_percent_of_the_mean_size": null, "mean_absolute_difference_in_changes_between_members_as_percent_of_their_mean_size": null}, "PBEsol against r²SCAN": {"on_each_member's_sign": {"agree": 3, "disagree": 0, "too_close_to_tell": 6}, "on_each_pair's_order": {"agree": 5, "disagree": 0, "too_close_to_tell": 31}, "mean_difference": -0.0256, "mean_absolute_difference_as_percent_of_the_mean_size": null, "mean_absolute_difference_in_changes_between_members_as_percent_of_their_mean_size": null}}}, {"quantity": "Cl 2p3/2 binding energy from the Fermi level, in eV", "methods_and_checks": ["Plane-wave PAW DFT in VASP 6.6.1, as the difference of total energies with and without a core hole, corrected on a surface for the hole's periodic images. Each functional takes the same structure, which r²SCAN+rVV10 in our DFT code relaxed, mostly from a learned potential's proposal. Each element's binding energies are tied to one measured line, so the functionals' agreement on their size shows little, and it's their changes between members that test them. The runs have a frozen core, and on our test molecules r²SCAN's 2p shifts of Al, Si, P and S were on average 6 to 7% larger than all-electron PySCF's, by up to 0.6 eV, and some metals' were off by as large a share or more. A small shift whose initial- and final-state parts nearly cancel can be off by a larger one. A member with unlike atoms of an element gives the sort that its note names. Unless the quantity names an element, that atom can be of another element from one member to the next, as the one that binds comes first. Outside metals each face has its own zero, its vacuum level, so a change of binding energy between faces includes that of their potentials, and spectra wouldn't show it as it stands. Members can differ in their site and coverage, and their own records have the known errors."], "members": [{"member": "HfCl4", "note": "2p3/2 of Cl in HfCl4, bonded to Hf, and to Ti of the surface; its sort is unchecked against measurements", "r²SCAN": 199.68, "RPBE": 199.61, "PBEsol": 199.58}, {"member": "HfCp2Cl2", "note": "2p3/2 of Cl in HfCp2Cl2, bonded to Hf, and to Ti of the surface; its sort is unchecked against measurements", "r²SCAN": 199.51, "RPBE": 199.46, "PBEsol": 199.47}], "agreement": {"margin": 0.1, "all methods": {"on_each_member's_sign": {"agree": 2, "disagree": 0}, "on_each_pair's_order": {"agree": 1, "disagree": 0}}, "RPBE against r²SCAN": {"on_each_member's_sign": {"agree": 2, "disagree": 0}, "on_each_pair's_order": {"agree": 1, "disagree": 0}, "mean_difference": -0.06, "mean_absolute_difference_as_percent_of_the_mean_size": 0.0, "mean_absolute_difference_in_changes_between_members_as_percent_of_their_mean_size": 11.8}, "PBEsol against r²SCAN": {"on_each_member's_sign": {"agree": 2, "disagree": 0}, "on_each_pair's_order": {"agree": 1, "disagree": 0}, "mean_difference": -0.07, "mean_absolute_difference_as_percent_of_the_mean_size": 0.0, "mean_absolute_difference_in_changes_between_members_as_percent_of_their_mean_size": 35.3}}}, {"quantity": "C 1s binding energy from the Fermi level, in eV", "methods_and_checks": ["Plane-wave PAW DFT in VASP 6.6.1, as the difference of total energies with and without a core hole, corrected on a surface for the hole's periodic images. Each functional takes the same structure, which r²SCAN+rVV10 in our DFT code relaxed, mostly from a learned potential's proposal. Each element's binding energies are tied to one measured line, so the functionals' agreement on their size shows little, and it's their changes between members that test them. The runs have a frozen core, and on our test molecules r²SCAN's 2p shifts of Al, Si, P and S were on average 6 to 7% larger than all-electron PySCF's, by up to 0.6 eV, and some metals' were off by as large a share or more. A small shift whose initial- and final-state parts nearly cancel can be off by a larger one. A member with unlike atoms of an element gives the sort that its note names. Unless the quantity names an element, that atom can be of another element from one member to the next, as the one that binds comes first. Outside metals each face has its own zero, its vacuum level, so a change of binding energy between faces includes that of their potentials, and spectra wouldn't show it as it stands. Members can differ in their site and coverage, and their own records have the known errors."], "members": [{"member": "Hf(OMe)4", "note": "1s of C in Hf(OMe)4, bonded to 3 H and O; its sort is unchecked against measurements", "r²SCAN": 287.34, "RPBE": 287.15, "PBEsol": 287.11}, {"member": "HfCp2Cl2", "note": "1s of C in HfCp2Cl2, bonded to H, 2 C and Hf; its own record has a doubt; its sort is unchecked against measurements. With a hole in every cell the work function is under 2 eV, so the species probably draws too many electrons.", "r²SCAN": 285.39, "RPBE": 285.32, "PBEsol": 285.42}, {"member": "Hf(NMe2)4", "note": "1s of C in Hf(NMe2)4, bonded to 3 H and N; its own record has a doubt; its sort is unchecked against measurements. With a hole in every cell the work function is under 2 eV, so the species probably draws too many electrons.", "r²SCAN": 286.67, "RPBE": 286.55, "PBEsol": 286.44}, {"member": "HfCp(NMe2)3", "note": "1s of C in HfCp(NMe2)3, bonded to 3 H and N; its own record has a doubt; its sort is unchecked against measurements. With a hole in every cell the work function is under 2 eV, so the species probably draws too many electrons.", "r²SCAN": 286.35, "RPBE": 286.24, "PBEsol": 286.15}, {"member": "Hf(NEtMe)4", "note": "1s of C in Hf(NEtMe)4, bonded to 3 H and N; its own record has a doubt; its sort is unchecked against measurements. With a hole in every cell the work function is under 2 eV, so the species probably draws too many electrons.", "r²SCAN": 286.56, "RPBE": 286.44, "PBEsol": 286.36}], "agreement": {"margin": 0.1, "all methods": {"on_each_member's_sign": {"agree": 5, "disagree": 0}, "on_each_pair's_order": {"agree": 9, "disagree": 0, "too_close_to_tell": 1}}, "RPBE against r²SCAN": {"on_each_member's_sign": {"agree": 5, "disagree": 0}, "on_each_pair's_order": {"agree": 10, "disagree": 0}, "mean_difference": -0.122, "mean_absolute_difference_as_percent_of_the_mean_size": 0.0, "mean_absolute_difference_in_changes_between_members_as_percent_of_their_mean_size": 5.9}, "PBEsol against r²SCAN": {"on_each_member's_sign": {"agree": 5, "disagree": 0}, "on_each_pair's_order": {"agree": 9, "disagree": 0, "too_close_to_tell": 1}, "mean_difference": -0.166, "mean_absolute_difference_as_percent_of_the_mean_size": 0.1, "mean_absolute_difference_in_changes_between_members_as_percent_of_their_mean_size": 13.0}}}, {"quantity": "N 1s binding energy from the Fermi level, in eV", "methods_and_checks": ["Plane-wave PAW DFT in VASP 6.6.1, as the difference of total energies with and without a core hole, corrected on a surface for the hole's periodic images. Each functional takes the same structure, which r²SCAN+rVV10 in our DFT code relaxed, mostly from a learned potential's proposal. Each element's binding energies are tied to one measured line, so the functionals' agreement on their size shows little, and it's their changes between members that test them. The runs have a frozen core, and on our test molecules r²SCAN's 2p shifts of Al, Si, P and S were on average 6 to 7% larger than all-electron PySCF's, by up to 0.6 eV, and some metals' were off by as large a share or more. A small shift whose initial- and final-state parts nearly cancel can be off by a larger one. A member with unlike atoms of an element gives the sort that its note names. Unless the quantity names an element, that atom can be of another element from one member to the next, as the one that binds comes first. Outside metals each face has its own zero, its vacuum level, so a change of binding energy between faces includes that of their potentials, and spectra wouldn't show it as it stands. Members can differ in their site and coverage, and their own records have the known errors."], "members": [{"member": "Hf(NMe2)4", "note": "1s of N in Hf(NMe2)4, bonded to 2 C and Hf, and to Ti of the surface; the mean of 2 at 399.21 and 1 at 399.54 in r²SCAN; its own record has a doubt; its sort is unchecked against measurements. With a hole in every cell the work function is under 2 eV, so the species probably draws too many electrons.", "r²SCAN": 399.32, "RPBE": 399.25, "PBEsol": 399.34}, {"member": "HfCp(NMe2)3", "note": "1s of N in HfCp(NMe2)3, bonded to 2 C and Hf, and to Ti of the surface; the mean of 2 at 399.17 and 1 at 399.55 in r²SCAN; its own record has a doubt; its sort is unchecked against measurements. With a hole in every cell the work function is under 2 eV, so the species probably draws too many electrons.", "r²SCAN": 399.3, "RPBE": 399.23, "PBEsol": 399.32}, {"member": "Hf(NEtMe)4", "note": "1s of N in Hf(NEtMe)4, bonded to 2 C and Hf, and to Ti of the surface; its own record has a doubt; its sort is unchecked against measurements. With a hole in every cell the work function is under 2 eV, so the species probably draws too many electrons.", "r²SCAN": 399.18, "RPBE": 399.1, "PBEsol": 399.2}], "agreement": {"margin": 0.1, "all methods": {"on_each_member's_sign": {"agree": 3, "disagree": 0}, "on_each_pair's_order": {"agree": 2, "disagree": 0, "too_close_to_tell": 1}}, "RPBE against r²SCAN": {"on_each_member's_sign": {"agree": 3, "disagree": 0}, "on_each_pair's_order": {"agree": 2, "disagree": 0, "too_close_to_tell": 1}, "mean_difference": -0.0733, "mean_absolute_difference_as_percent_of_the_mean_size": 0.0, "mean_absolute_difference_in_changes_between_members_as_percent_of_their_mean_size": null}, "PBEsol against r²SCAN": {"on_each_member's_sign": {"agree": 3, "disagree": 0}, "on_each_pair's_order": {"agree": 2, "disagree": 0, "too_close_to_tell": 1}, "mean_difference": 0.02, "mean_absolute_difference_as_percent_of_the_mean_size": 0.0, "mean_absolute_difference_in_changes_between_members_as_percent_of_their_mean_size": null}}}]}